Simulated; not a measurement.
{"material": "amorphous Ta₈₄Ba₁₆ oxide", "nominal_atomic_percent": {"Ba": 4.91, "O": 69.33, "Ta": 25.77}, "how_its_cells_were_made": "The learned potential PET-MAD-S 1.6 cooled 6 melts of about 101 atoms (starting temperature 4300 to 4500 K) at 94 to 99 K/ps, with its pressure corrected to DFT's, to 45% of their starting temperature, and then to 300 K in a few ps. VASP, in r²SCAN+rVV10 without spin, then relaxed each glass's atoms and volume at 0 K. Springs kept the hot anions from pairing. So fast a quench leaves more disorder than a real glass has, and the composition may really crystallise or unmix.", "cell": "Number 5 of 6. One cell's values scatter about the glass's.", "atoms_in_the_cell": {"Ba": 5, "O": 70, "Ta": 26}, "structure": {"method": "A learned potential's quench, last relaxed in r²SCAN+rVV10 by our DFT code.", "cubic_cell_side_angstrom": 11.604, "positions_angstrom": {"Ba": [[7.87, 6.86, 10.55], [6.71, 1.62, 11.19], [2.36, 2.21, 3.01], [8.32, 5.79, 5.07], [10.36, 10.85, 9.18]], "O": [[5.04, 3.42, 10.01], [3.77, 9.59, 9.59], [0.66, 4.37, 2.24], [4.4, 10.06, 3.48], [2.83, 8.19, 4.41], [2.24, 6.55, 2.12], [10.25, 3.66, 0.43], [7.4, 0.69, 3.91], [10.21, 2.97, 8.15], [5.36, 6.91, 4.75], [8.01, 3.95, 11.33], [9.32, 8.34, 5.85], [10.46, 6.53, 3.66], [7.61, 3.3, 8.89], [10.53, 4.77, 5.78], [2.85, 11.51, 11.23], [7.73, 10.96, 0.01], [8.96, 10.72, 6.43], [3.08, 7.11, 10.93], [6.75, 9.2, 5.03], [2.51, 3.3, 0.36], [3.5, 5.7, 5.88], [0.39, 9.3, 3.98], [5.73, 5.69, 0.46], [5.58, 7.39, 9.69], [2.69, 1.72, 9.31], [11.48, 11.42, 11.52], [4.55, 7.45, 2.53], [9.52, 1.49, 10.61], [9.79, 11.39, 1.78], [8.56, 9.02, 8.64], [4.49, 5.32, 8.13], [9.73, 4.09, 3.15], [6.45, 4.85, 6.7], [9.07, 5.97, 1.31], [1.75, 11.34, 2.31], [7.23, 1.06, 6.69], [0.77, 5.78, 11.51], [9.69, 5.34, 9.58], [0.32, 2.02, 1.25], [8.84, 8.59, 0.73], [1.46, 10.96, 8.62], [1.2, 9.05, 11.09], [3.46, 11.49, 7.26], [0.05, 10.17, 6.43], [5.1, 0.39, 9.11], [5.0, 0.53, 5.23], [2.45, 4.6, 9.36], [8.63, 2.09, 1.59], [4.92, 1.19, 2.34], [7.04, 4.5, 2.69], [1.43, 5.71, 4.42], [4.2, 4.93, 3.09], [0.09, 3.34, 10.21], [2.2, 9.07, 1.7], [10.06, 11.45, 4.39], [11.42, 7.8, 1.31], [7.01, 7.34, 6.99], [0.44, 3.07, 4.66], [2.14, 7.0, 8.24], [7.07, 7.32, 2.73], [6.67, 10.13, 2.5], [6.3, 10.3, 7.34], [0.61, 1.38, 6.74], [4.36, 7.93, 7.35], [9.59, 2.25, 5.65], [9.38, 9.09, 3.22], [1.13, 4.2, 7.11], [2.19, 11.17, 4.93], [5.13, 2.39, 7.38]], "Ta": [[8.6, 0.75, 5.37], [2.18, 9.78, 3.56], [7.82, 9.09, 6.99], [3.09, 6.37, 3.84], [5.29, 6.52, 6.62], [9.63, 3.61, 9.95], [10.27, 1.34, 0.74], [3.89, 7.76, 9.31], [3.27, 11.4, 9.3], [5.6, 0.05, 3.52], [3.2, 3.21, 10.22], [8.36, 10.21, 1.51], [2.5, 5.37, 7.56], [5.84, 8.56, 3.57], [1.47, 11.38, 6.7], [10.36, 9.69, 4.94], [11.16, 3.15, 6.54], [5.7, 5.84, 2.2], [5.97, 3.77, 8.21], [5.49, 0.38, 7.13], [11.43, 4.72, 3.91], [8.57, 4.04, 1.6], [1.65, 7.39, 0.54], [9.86, 7.48, 2.15], [0.59, 3.95, 0.32], [1.47, 10.63, 0.52]]}}, "density": {"method": "The volume that VASP's r²SCAN+rVV10 gave after the learned potential's quench.", "known_error": "It was 4% from the measured density (root mean square) in 45 oxide glasses and dense films.", "g_per_cm3": 6.92}, "thermal_conductivity": {"method": "Calculated by the harmonic theory of Allen and Feldman, in r²SCAN+rVV10 without spin, by our plane-wave PAW DFT code. That relaxed the cell's atoms again at its volume, to 0.003 eV/Å, and found its force constants by perturbation theory, at 500 eV and Γ. They were interpolated to 4×4×4 wavevectors, with the long-ranged forces of the Born charges. A mode's diffusivity sums its couplings to the others by the heat flux, and we gave that sum's delta function a Gaussian's standard deviation of 1 meV, which is four spacings of the lower half of the modes. The modes have Bose–Einstein statistics, and the structure is frozen at every temperature. Anharmonicity, the long free paths of sound waves, any electrons' heat and a film's interfaces are left out.", "known_error": "It usually reads low, and it failed its check on films. For about 55 bulk oxide glasses at room temperature, it gave a median 0.8 of the measured value, and 0.65 to 1.1 for eight in ten. About a quarter of those were measured as diffusivities, which we multiplied by our own heat capacities. For 19 oxide and nitride films the median was 0.8 too, but that range was 0.5 to 1.6, and it predicted the changes between one laboratory's films no better than assuming none. In–Zn and In–Ga–Zn oxides read 0.45 to 0.75, and no oxide of Hf or Zr could be checked. Other temperatures are nearly unchecked, and the cold values can be much lower still, as Si₃N₄'s was at 100 K.", "at_300_k_w_per_m_k": 0.543, "along_x_y_and_z_at_300_k_w_per_m_k": [0.569, 0.556, 0.504], "by_temperature_w_per_m_k": {"100 K": 0.296, "150 K": 0.388, "200 K": 0.456, "250 K": 0.506, "300 K": 0.543, "400 K": 0.593, "500 K": 0.622, "600 K": 0.64}}, "dielectric_response": {"method": "Perturbation theory in r²SCAN+rVV10 by our DFT code, on a shifted 2×2×2 mesh, with the ions' part from the harmonic modes at Γ. One soft mode can dominate that part in a cell.", "known_error": "These weren't themselves checked against measurements. In 356 oxide cells both constants were a median 2% above those of a method in VASP, whose static constant erred by about 25% against measured oxides. That one was 1.6 to 1.8 times too high for five of nine films with much La or Zr, and only 0.4 to 0.6 of the four highest measured constants, those of Nb₂O₅, SrTa₂O₆, LaLuO₃ and a bismuth borate.", "electronic_dielectric_constant": 3.82, "static_dielectric_constant": 16.5, "mean_born_charges_e": {"Ba": 2.9, "O": -2.34, "Ta": 5.75}}, "run_times": ["r²SCAN+rVV10 relaxation, perturbation theory with a field and Allen–Feldman sums in our DFT code (101 atoms): 697 s on 16 vCPUs (AMD EPYC)."]}